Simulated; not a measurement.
{"formula": "Hf5Ru4Cu", "space_group": "P4/mmm", "property": "electric field gradients and quadrupole couplings", "method": {"name": "r²SCAN", "program": "dft", "known_error": "In our tests on 74 crystals, 83 quadrupole couplings of various elements lay typically 10% from the measured ones, and within 25% four times in five, though small ones can be far off."}, "notes": ["The gradients are for atoms at rest. Vzz is the tensor's principal value of largest size. A coupling is the size of eQVzz/h, for the isotope's tabulated quadrupole moment Q (Stone, IAEA, INDC(NDS)-0833, 2021). A site's number counts its element's sites in the structure's order.", "Spin–orbit coupling is left out, which can move the gradients at and beside Hf. In our tests it moved some heavy elements' by next to nothing, and Bi's in Bi₂Se₃ by over half."], "values": {"sites": {"Hf1": {"Vzz_1e21_V_per_m2": -0.93, "asymmetry": 0.0, "isotope": "177Hf", "quadrupole_coupling_size_MHz": 76.1, "highest_NQR_line_MHz": 16.3}, "Hf2": {"Vzz_1e21_V_per_m2": -1.12, "asymmetry": 0.0, "isotope": "177Hf", "quadrupole_coupling_size_MHz": 91.1, "highest_NQR_line_MHz": 19.5}, "Hf3": {"Vzz_1e21_V_per_m2": -2.9, "asymmetry": 0.0, "isotope": "177Hf", "quadrupole_coupling_size_MHz": 237, "highest_NQR_line_MHz": 50.7}, "Ru1": {"Vzz_1e21_V_per_m2": 0.47, "asymmetry": 0.0, "isotope": "101Ru", "quadrupole_coupling_size_MHz": 5.24, "highest_NQR_line_MHz": 1.57}, "Ru2": {"Vzz_1e21_V_per_m2": null}, "Cu": {"Vzz_1e21_V_per_m2": 0.56, "asymmetry": 0.0, "Vzz_axis": "along c", "isotope": "63Cu", "quadrupole_coupling_size_MHz": 2.98, "highest_NQR_line_MHz": 1.49}}}, "structure": {"cell": {"a": 3.217, "c": 16.294}, "sites": [["Hf", "1a", 0, 0, 0], ["Hf", "2g", 0, 0, 0.1992], ["Hf", "2g", 0, 0, 0.3991], ["Ru", "2h", 0.5, 0.5, 0.0996], ["Ru", "2h", 0.5, 0.5, 0.2994], ["Cu", "1d", 0.5, 0.5, 0.5]], "relaxed_in": "r²SCAN", "starting_structure": "a calculated one from the Alexandria database"}, "ground_state": {"method": "r²SCAN", "program": "dft", "energy_above_hull_meV_per_atom": 20, "magnetic_order": "none"}, "notes_on_the_results": {"notes": ["In 10²¹ V/m², Vzz comes out as +0.04 (asymmetry 0.00) at Ru2. That isn't given as a value, since it changes much with the k-points.", "By Löwdin's projections, Cu's d orbitals hold 9.64 electrons, and dxy + dx²−y² − (dxz + dyz)/2 − dz² is −0.03, with z along the axis of Vzz. These counts move charge from anions to cations, so they compare only between sites with like neighbours, and to about 0.03 electron. A positive imbalance makes Vzz more positive, but uneven p orbitals, which aren't counted, often outweigh it.", "At Hf1, Hf2, Hf3 and Ru1, a coarser mesh of k-points may change the gradient by up to a quarter, or by 0.04 × 10²¹ V/m² where it is small."]}, "run_times": {"this_property": ["r²SCAN single point with electric field gradients, 2 runs (10 atoms): 27 s (2,352 k-points) and 30 s (1,176 k-points) on 16 vCPUs (Intel Xeon).", "r²SCAN single point (10 atoms, 484 k-points): 52 s on 4 vCPUs (Intel Xeon).", "Together these used 19 vCPU-minutes."]}}